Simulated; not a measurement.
{"formula": "CrPt6Al", "space_group": "P4/mmm", "property": "optical response and colour of a metal", "method": {"name": "r²SCAN", "program": "dft", "known_error": "In our tests on 21 metals, its reflectance near 633 nm missed the measured one by 4 percentage points in the median, but by 19 to 28 in copper, TiN and AuAl₂, and in an earlier test by 38 in VN."}, "notes": ["The spectrum is that of independent particles, without local fields or spin–orbit coupling. The free electrons' damping isn't calculated, but taken as 0.1 eV. The transitions between bands are smeared by 0.1 eV, and their lifetimes, which would smooth peaks and dips, are left out.", "A reflectance is a flat surface's at normal incidence, and the colour is that of its mirror reflection in daylight. They and ε are means over polarisations. The film is free-standing and has that mean ε, and the sunlight is AM1.5G. The sphere is far smaller than the wavelength, and a value for a range is a mean over photon energy. The dip is the lowest clear local minimum from 390 to 750 nm, and its place is only rough.", "These are the figures of the magnetic order that is given, and can change much with that order. The plasma energy and colour can be far off if the moments are false.", "The lowest plasmon is taken as the first energy at which ε₁ rises through zero with an ε₂ under 2, or under 5 if that zero is sharp. The strongest peak of energy loss can lie far higher. Over 8 eV ε₁ often grazes zero, so the plasmon can be many eV wide, and another zero could have counted. Its energy hasn't been tested against measurement.", "The remaining notes are on the crystal's structure and ground state.", "r²SCAN puts the magnetic metals Cr, Fe and Co too low in energy beside many of their compounds, so one that has been made can seem unstable, most of all where that element is among its competing phases.", "r²SCAN can give a metal moments that are too large, or that the real one lacks, and can choose the wrong order."], "values": {"unscreened_plasma_energy_of_free_electrons_eV": 4.7, "least_unscreened_plasma_energy_over_polarisations_eV": 4.42, "polarisation_of_plasmon_and_onset": "none, as they are those of the mean ε", "lowest_plasmon_eV": 22.03, "interband_onset_eV": null, "reflectance_percent": {"450 nm": 63, "550 nm": 60, "633 nm": 60, "650 nm": 60}, "permittivity_at_633_nm": {"ε1": -0.71, "ε2": 29}, "dip_in_reflectance": {"wavelength_nm": 500, "reflectance_percent": 58}, "interband_ε2": {"0.5 eV": 63, "0.75 eV": 50, "1 eV": 40, "1.25 eV": 36, "1.5 eV": 30, "2 eV": 29, "3 eV": 16, "5 eV": 6.5}, "plasmonic_quality_−ε1/ε2_at_633_nm": 0.02, "colour_CIELAB": {"L*": 82, "a*": 2, "b*": -2, "C*": 3}, "sunlight_absorbed_by_an_opaque_piece_percent": 36, "daylight_through_a_10_nm_film_percent": 16, "width_of_hyperbolic_range_eV": 0.0, "absorption_of_a_small_sphere_in_water_um2_per_um3": {"400 to 700 nm": 11, "700 to 1350 nm": 4.3}, "mean_interband_ε2_from_800_to_2500_nm": 42}, "structure": {"cell": {"a": 3.897, "c": 7.786}, "sites": [["Cr", "1a", 0, 0, 0], ["Pt", "1c", 0.5, 0.5, 0], ["Pt", "1d", 0.5, 0.5, 0.5], ["Pt", "4i", 0, 0.5, 0.2518], ["Al", "1b", 0, 0, 0.5]], "relaxed_in": "r²SCAN", "starting_structure": "a calculated one, made by putting other elements into a structure from the Materials Project or the Crystallography Open Database and relaxing it with the learned potential PET-OMat"}, "ground_state": {"method": "r²SCAN", "program": "dft", "energy_above_hull_meV_per_atom": 17, "magnetic_order": "ferromagnetic"}, "notes_on_the_results": {"notes": ["The free electrons' plasma energy is 4.70 eV (4.8 across c and 4.4 along c). The mean ε₁ first rises through zero at 1.78 eV, but with an ε₂ of 29 that is too damped to count as a plasmon. The lowest zero that is sharp, or has little loss, is the plasmon at 22.03 eV.", "The mean ε₂ of the transitions between bands is already over 1 at 0.3 eV, the lowest energy that is looked at, so no onset is given. A clear window, in which it stays under 1 just above the plasmon, is looked for only where the plasmon lies under 5 eV.", "The absorption of a small sphere of it in water has no strong, clear peak between 0.5 and 5 eV, but rises to 83 μm² per μm³ by 5 eV. The sphere's plasmon needs ε₁ near −3.5 and a small ε₂.", "From 1.76 eV to 1.94 eV, ε₁ is negative for one polarisation and positive for another, and that is the widest of several such stretches. But to count as hyperbolic it has to be larger in size than ε₂ in both, and no such range is 0.05 eV wide. Within that stretch it comes nearest at 1.86 eV, where ε is 0.55 + 29i across c and −0.65 + 30i along c."]}, "run_times": {"this_property": ["r²SCAN single point with independent-particle optics (8 atoms, 1,024 k-points, 139 bands, k·p interpolation between the k-points, spin-polarised): 71 s on 16 vCPUs (AMD EPYC)."]}}